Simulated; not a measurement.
{"formula": "AgMgCo2F8", "space_group": "Amm2", "property": "electric field gradients and quadrupole couplings", "method": {"name": "r²SCAN+U (U = 2.3 eV on Co)", "program": "dft", "known_error": "In our tests on 74 crystals, none a known magnet or with a U, 83 quadrupole couplings lay typically 10% from the measured ones, but small ones can be far off, and in four salts with nearly degenerate d orbitals Fe's Mössbauer splittings were mostly 1.6 to 3 times too large."}, "notes": ["The gradients are for atoms at rest. Vzz is the tensor's principal value of largest size. A coupling is the size of eQVzz/h, for the isotope's tabulated quadrupole moment Q (Stone, IAEA, INDC(NDS)-0833, 2021). A site's number counts its element's sites in the structure's order.", "The gradients are those of the magnetic state, whose order, uneven filling of the orbitals or slight distortion can give a site a gradient or an asymmetry that the structure's symmetry forbids. Where it makes a site's atoms differ, the largest is given. An NQR line leaves out the hyperfine field of that order, which would split it.", "The remaining notes are on the crystal's structure and ground state.", "r²SCAN+U can choose the wrong magnetic order, or give one to a crystal that really has none.", "With a U, an order of the d orbitals can distort a crystal far more than it really does."], "caution": "Some of these results are doubtful; see the notes after them.", "values": {"sites": {"Ag": {"Vzz_1e21_V_per_m2": 20.7, "asymmetry": 0.26}, "Mg": {"Vzz_1e21_V_per_m2": 0.141, "asymmetry": 0.83, "isotope": "25Mg", "quadrupole_coupling_size_MHz": 0.679, "highest_NQR_line_MHz": 0.185}, "Co": {"Vzz_1e21_V_per_m2": 8.2, "asymmetry": 0.68, "Vzz_axis": "at 60° to its shortest bond (to F)", "isotope": "59Co", "quadrupole_coupling_size_MHz": 83.3, "highest_NQR_line_MHz": 17.0}, "F1": {"Vzz_1e21_V_per_m2": -7.27, "asymmetry": 0.84}, "F2": {"Vzz_1e21_V_per_m2": -7.32, "asymmetry": 0.79}, "F3": {"Vzz_1e21_V_per_m2": -9.32, "asymmetry": 0.76}, "F4": {"Vzz_1e21_V_per_m2": -7.7, "asymmetry": 0.1}}}, "structure": {"cell": {"a": 6.513, "b": 6.692, "c": 6.7}, "sites": [["Ag", "2a", 0, 0, 0], ["Mg", "2b", 0.5, 0, 0.0021], ["Co", "4c", 0.2604, 0, 0.5017], ["F", "4c", 0.2803, 0, 0.2069], ["F", "4c", 0.2802, 0, 0.7969], ["F", "4d", 0, 0.1843, 0.5061], ["F", "4e", 0.5, 0.201, 0.5]], "relaxed_in": "r²SCAN+U (U = 2.3 eV on Co)", "starting_structure": "a calculated one from the Alexandria database"}, "ground_state": {"method": "r²SCAN+U", "program": "dft", "energy_above_hull_meV_per_atom": 43, "magnetic_order": "antiferromagnetic"}, "notes_on_the_results": {"notes": ["By Löwdin's projections, Co's d orbitals hold 7.12 electrons, and dxy + dx²−y² − (dxz + dyz)/2 − dz² is +0.33, with z along the axis of Vzz. These counts move charge from anions to cations, so they compare only between sites with like neighbours, and to about 0.03 electron. A positive imbalance makes Vzz more positive, but uneven p orbitals, which aren't counted, often outweigh it.", "Where the asymmetry is near 1, Vzz's sign and axis say little.", "The remaining notes are on the crystal's structure and ground state.", "The crystal's structure is within 0.1 Å of space group Cmmm.", "The crystal's relaxation began in space group Cmmm with 12 atoms in the primitive cell, and didn't keep that symmetry.", "The electrons with a U may settle in several states, and this is the lowest that a search found in this cell.", "The crystal has moments on Ag, which has no U, and in our tests on such compounds the gap in r²SCAN+U was typically a third of HSE06's."]}, "run_times": {"this_property": ["r²SCAN+U single point with electric field gradients (24 atoms, 384 k-points, spin-polarised): 70 s on 16 vCPUs (AMD EPYC).", "r²SCAN+U single point (24 atoms, 384 k-points, spin-polarised): 68 s on 16 vCPUs (AMD EPYC).", "Together these used 37 vCPU-minutes."]}}